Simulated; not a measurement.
{"formula": "V4Ru5Cu", "space_group": "P4/mmm", "property": "Mössbauer parameters", "of": {"nucleus": "99Ru"}, "method": {"name": "r²SCAN", "program": "dft", "known_error": "In our tests its isomer shifts missed 11 measured ones by 0.06 mm/s on average, of a range of 1.9."}, "notes": ["The parameters are for atoms at rest. Velocities are for the γ ray of 89.4 keV. The coupling is eQVzz, for the excited level's tabulated quadrupole moment Q of +231 mb (Stone, IAEA, INDC(NDS)-0833, 2021). A site's number counts its element's sites in the structure's order.", "The hyperfine field rests on the calculated magnetic order, leaves out its orbital and dipolar parts, which can be as large, and isn't given as a value. In our tests on two oxides, with parallel spins, it was 0.9 and 2.9 times the measured one.", "The isomer shift is against Ru metal, from the density at the nucleus by a straight line that is fitted to the measured shifts of 11 sites. Four of those are complex ions, which we calculated in salts of our own choice. We haven't compared this nucleus's calculated couplings with measured ones.", "The gradients are those of the magnetic state, whose order, uneven filling of the orbitals or slight distortion can give a site a gradient or an asymmetry that the structure's symmetry forbids.", "The remaining notes are on the crystal's structure and ground state.", "r²SCAN can give a metal moments that are too large, or that the real one lacks, and can choose the wrong order."], "caution": "The crystal's structure or ground state is in some doubt; see the notes after the results.", "structure": {"cell": {"a": 3.002, "c": 14.683}, "sites": [["V", "2g", 0, 0, 0.1032], ["V", "2g", 0, 0, 0.312], ["Ru", "1c", 0.5, 0.5, 0], ["Ru", "2h", 0.5, 0.5, 0.2018], ["Ru", "2h", 0.5, 0.5, 0.3975], ["Cu", "1b", 0, 0, 0.5]], "relaxed_in": "r²SCAN", "starting_structure": "a calculated one from the Open Quantum Materials Database"}, "values": {"sites": {"Ru1": {"isomer_shift_mm_per_s": 0.06, "quadrupole_coupling_mm_per_s": -0.08, "Vzz_1e21_V_per_m2": -1.08, "asymmetry": 0, "Vzz_axis": "along c", "contact_hyperfine_field_T": null}, "Ru2": {"isomer_shift_mm_per_s": 0.06, "quadrupole_coupling_mm_per_s": -0.18, "Vzz_1e21_V_per_m2": -2.27, "asymmetry": 0, "Vzz_axis": "along c (towards a neighbouring Ru)", "contact_hyperfine_field_T": null}, "Ru3": {"isomer_shift_mm_per_s": -0.06, "quadrupole_coupling_mm_per_s": -0.41, "Vzz_1e21_V_per_m2": -5.26, "asymmetry": 0, "Vzz_axis": "along c", "contact_hyperfine_field_T": null}}, "mean_isomer_shift_mm_per_s": 0.01}, "ground_state": {"method": "r²SCAN", "program": "dft", "energy_above_hull_meV_per_atom": 33, "magnetic_order": "ferromagnetic", "kind_of_order_is_decided_in_this_method": false}, "notes_on_the_results": {"notes": ["At Ru1 the calculation gives a contact hyperfine field of −4.7 T, counted as positive along the crystal's net spin moment.", "At Ru2 the calculation gives a contact hyperfine field of −1.0 T, counted as positive along the crystal's net spin moment.", "At Ru3 the calculation gives a contact hyperfine field of +0.6 T, counted as positive along the crystal's net spin moment.", "By Löwdin's projections, Ru1's d orbitals hold 7.35 electrons, and dxy + dx²−y² − (dxz + dyz)/2 − dz² is 0.00, with z along the axis of Vzz; Ru2's d orbitals hold 7.34 electrons, and dxy + dx²−y² − (dxz + dyz)/2 − dz² is 0.00, with z along the axis of Vzz; Ru3's d orbitals hold 7.40 electrons, and dxy + dx²−y² − (dxz + dyz)/2 − dz² is −0.08, with z along the axis of Vzz. These counts move charge from anions to cations, so they compare only between sites with like neighbours, and to about 0.03 electron. A positive imbalance makes Vzz more positive, but uneven p orbitals, which aren't counted, often outweigh it.", "The remaining notes are on the crystal's structure and ground state.", "The magnetic order is undecided, since the lowest states are too close to rank with confidence."]}, "run_times": {"this_property": ["r²SCAN single point with electric field gradients, 2 runs (10 atoms, spin-polarised): 60 s (1,350 k-points) and 85 s (2,888 k-points) on 16 vCPUs (AMD EPYC).", "r²SCAN single point (10 atoms, 676 k-points, spin-polarised): 1.9 min on 4 vCPUs (AMD EPYC).", "Together these used 46 vCPU-minutes."]}}